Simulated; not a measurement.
{"formula": "Fe2Pt2Cu", "space_group": "C2/m", "property": "relaxed structure and formation energy", "method": {"name": "r²SCAN", "program": "our DFT code", "known_error": "On magnetic metals in our tests, it missed measured formation enthalpies by 0.08 eV per atom and volumes by 2% on average. Its competing phases and elements may have used any of our builds. Put on one zero, their energies agreed within 0.13 meV per atom in nine of ten, but about one magnetic run in fifty ended in another state."}, "notes": ["A learned potential took the relaxation's first steps, and DFT finished it. No distortion of lower symmetry was looked for, except any that an order of spins or orbitals brings, so the crystal may be unstable against one.", "The values with spin–orbit coupling rest on a further run, with no atom moved and the spins started along c. All the others leave it out. In our tests on six compounds, our DFT code and VASP differed by 0.01 eV per atom on average in the coupling's effect on the formation energy.", "The hull is built from a list of measured and predicted phases of these elements, in the same method. Most of those were relaxed by a learned potential and then loosely by DFT, which in a few left the potential's cell as it was.", "In our tests the cohesive energies of 22 transition metals missed by 0.4 eV per atom on average, and a compound carries its elements' errors in proportion.", "The states at the Fermi level are averaged over about 0.1 eV.", "The formation energy is relative to ferromagnetic bcc Fe, fcc Pt and fcc Cu.", "Our list of phases has no other structure of this formula, so none was compared.", "r²SCAN puts the magnetic metals Cr, Fe and Co too low in energy beside many of their compounds, so one that has been made can seem unstable, most of all where that element is among its competing phases. In our tests, the formation energies of CoSb, Co₂P, Zr₂Co, HfCo₂, FeGe, FeSi and Cr₃Si lay about 0.1 to 0.2 eV per atom above measured ones, but those of Pt's alloys with Cr or Fe (CrPt₃, FePt, FePt₃ and Fe₃Pt) lay about as far below.", "r²SCAN can give a metal moments that are too large, or that the real one lacks, and can choose the wrong order."], "structure": {"cell": {"a": 8.238, "b": 3.842, "c": 6.017, "beta": 134.49}, "sites": [["Fe", "4i", 0.1993, 0, 0.6168], ["Pt", "4i", 0.4155, 0, 0.2078], ["Cu", "2a", 0, 0, 0]], "relaxed_in": "r²SCAN", "before_relaxation": {"source": "a calculated one from the Alexandria database", "space_group": "C2/m", "cell": {"a": 8.325, "b": 3.81, "c": 5.995, "beta": 133.76}, "sites": [["Fe", "4i", 0.2029, 0, 0.6129], ["Pt", "4i", 0.4123, 0, 0.2065], ["Cu", "2a", 0, 0, 0]]}}, "values": {"formation_energy_eV_per_atom": -0.222, "energy_above_hull_meV_per_atom": 54, "cohesive_energy_eV_per_atom": 5.14, "band_gap_eV": 0.0, "states_at_fermi_level_per_eV_per_atom": 0.47, "unenhanced_sommerfeld_coefficient_mJ_per_K2_per_mol_of_atoms": 1.11, "density_g_per_cm3": 13.82, "volume_Å3_per_atom": 13.59, "magnetic_order": "ferromagnetic", "kind_of_order_is_decided_in_this_method": true, "net_moment_μB_per_formula_unit": 7.01, "formation_energy_with_spin_orbit_eV_per_atom": -0.211, "band_gap_with_spin_orbit_eV": 0.0, "states_at_fermi_level_with_spin_orbit_per_eV_per_atom": 0.49, "dimensions_of_bonding": 3, "is_polar": false, "nearest_neighbours_Å": {"Fe–Fe": 2.51, "Fe–Pt": 2.55, "Pt–Cu": 2.64}, "neighbours": {"Fe": "3 Fe (1 at 2.51 and 2 at 2.83 Å), 6 Pt at 2.55 to 2.67 Å and 3 Cu (2 at 2.67 and 1 at 2.82 Å) [cuboctahedron]", "Pt": "6 Fe at 2.55 to 2.67 Å, 3 Cu (2 at 2.64 and 1 at 2.70 Å) and 3 Pt (1 at 2.73 and 2 at 2.80 Å) [cuboctahedron]", "Cu": "6 Pt (4 at 2.64 and 2 at 2.70 Å) and 6 Fe (4 at 2.67 and 2 at 2.82 Å) [cuboctahedron]"}, "shortest_distances_of_other_pairs_Å": {"Cu–Cu": 3.84}, "lowest_mixture_of_other_formulas": [{"formula": "FePt2Cu", "space_group": "I4/mmm", "share_of_atoms": 0.625, "formation_energy_eV_per_atom": -0.327, "structure_is_from": "OQMD"}, {"formula": "Fe3Pt", "space_group": "Pm-3n", "share_of_atoms": 0.325, "formation_energy_eV_per_atom": -0.207, "structure_is_from": "Alexandria"}, {"formula": "PtCu7", "space_group": "Fm-3m", "share_of_atoms": 0.05, "formation_energy_eV_per_atom": -0.088, "structure_is_from": "Alexandria"}], "energy_above_that_mixture_meV_per_atom": 54}, "notes_on_the_results": {"notes": ["The Fe₃Pt in the mixture lies 52 meV per atom below a measured form, which is in space group Pm-3m (COD 1523353)."]}, "run_times": {"relaxation_and_ground_state": ["The learned potential PET-OMat, first guess at the structure, which DFT may not use (5 atoms): 13 s on 4 vCPUs (AMD EPYC).", "Our DFT code, r²SCAN single point, 7 runs (5 atoms): from 8 s (500 k-points, light settings) to 20 s (576 k-points, spin-polarised, light settings) on 4 vCPUs (AMD EPYC), summing to 1.7 min.", "Our DFT code, r²SCAN single point, 14 runs (spin-polarised): from 8 s (10 atoms, 240 k-points, light settings) to 29 s (20 atoms, 120 k-points, light settings) on 16 vCPUs, summing to 3.4 min.", "Our DFT code, r²SCAN relaxation, 3 runs (spin-polarised): from 17 s (5 atoms, 576 k-points, 6 steps) to 21 s (5 atoms, 600 k-points, 6 steps) on 16 vCPUs, summing to 56 s.", "Our DFT code, r²SCAN single point with band energies, 2 runs (5 atoms, 1,296 k-points, bands at 407 k-points, spin-polarised): 16 to 21 s each on 16 vCPUs.", "Our DFT code, r²SCAN single point with density of states (5 atoms, 300 k-points, 2,400-point k-mesh for the density of states, spin-polarised): 14 s on 16 vCPUs (AMD EPYC).", "Our DFT code, r²SCAN+SOC single point with density of states (5 atoms, 300 k-points, 2,400-point k-mesh for the density of states): 44 s on 16 vCPUs (AMD EPYC).", "Together these used 1.7 vCPU-hours."]}}